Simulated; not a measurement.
{"step": "Ir(Me-amd)(CO)2* → Ir(CO)2* + Me-amd*", "abbreviations": {"Me-amd": "N,N'-dimethylacetamidinate, C4H9N2"}, "face": "Ir(111)", "about": "Part of a network of reactions for the thermal atomic layer deposition of Ir on itself. The slab was cut from the crystal at rev-vdW-DF2's lattice (a = 3.859 Å), and is 11.1 Å thick, with its lowest 67% of atoms held. In rev-vdW-DF2's tests of this slab with Cl, CO and an adatom, a finer k-mesh than the energies' moved an energy of adsorption by up to 0.02 eV (1.0%), a wider cell (where the site was the same) by 0.05 eV (2.3%), and more held layers by 0.06 eV (2.9%), where the percentages are of those energies' mean size.", "method": "Plane-wave PAW DFT in our DFT code. rev-vdW-DF2 made the structures and vibrations, from starts that learned potentials proposed, and r²SCAN+rVV10, optB88-vdW and RPBE are single points on those structures. optB88-vdW is close kin to rev-vdW-DF2, so their agreement shows little, and RPBE has no dispersion, so it binds large fragments too weakly. A star marks what is adsorbed. Each fragment is alone in its cell on a clean face, where a film that grows is crowded and rough. Energies are electronic, with no zero-point energy unless they say so. The slab is Ir150, with its lowest 100 atoms held, in a cell of 1.61 nm² by 30 Å, with a dipole correction. Its k-mesh is 2×2 shifted for structures and 3×3 shifted for energies, which are extrapolated from a Gaussian smearing of 0.2 eV. Each energy had a search for lower electronic states. rev-vdW-DF2's also tested for a magnet, and the other methods have spin only where it found one. Wavenumbers are with the slab held still, so by the reduced mass the stretch of a bond to one of its atoms is too low, by up to about half where that atom is much the lighter. Reactants and products are each at their lowest found, and apart, from runs that aren't among those timed here. For a metal complex that any cycle doses, a whole silane, H2, O2, O3 and N2O, that is only among the forms in which it lands from the gas. Free molecules and solids were relaxed in rev-vdW-DF2 too, in cells and meshes of their own, and each method has one cutoff for them and the slab. Atoms count as bonded within 1.22 times the sum of their covalent radii plus 0.1 Å, and hollows of different stacking aren't told apart.", "search": "The learned potential PET-MAD began 32 scans, and refined the lowest, which it also tried at 24 other places. Another learned potential climbed from 32 copies of the lowest tops. DFT tried 3 of the lowest paths, and a lower one may exist. Moves between sites and conformers are taken to be faster than the step. One calculator jumped between all these structures, which is the likely cause of any warning on its trajectory's energy.", "known_errors": ["Against 15 barriers of small molecules on Ru, Rh, Ir and NiAl, derived from measurements (three are those of functionals that match molecular beams, one of them RPBE), the mean absolute error was 0.41 eV (46% of the mean size) in rev-vdW-DF2, 0.50 (55%) in r²SCAN+rVV10, 0.35 (39%) in optB88-vdW and 0.16 (18%) in RPBE. On average rev-vdW-DF2 put the 7 from the gas 0.56 eV (77%) too low, the 5 splittings on the surface 0.29 eV (31%) too low and the 3 recombinations 0.28 eV (22%) too high. In rev-vdW-DF2, 29 differences between them of over 0.2 eV (0.87 on average) were 58% off, and 86% had the right sign. So rev-vdW-DF2 missed our pass mark (0.2 eV and 25%, with differences under 50% off and 85% right in sign). RPBE met it. Trends between faces are barely tested. No measured case had a halogen, a precursor or a large ligand, or was on Mo or a silicide.", "In all 26 whole reactions that were checked against tabulated enthalpies (of metal halides, carbonyls and RuO₄), all four methods put the way from the gaseous precursor to the film too far uphill, by a mean 1.6 to 1.9 eV a molecule (47% to 57% of the mean size). Their spread doesn't show this error, and how it's shared among the steps is unknown.", "A random 162 steps were searched again on PET-MAD alone, about three times as hard and from another seed. In rev-vdW-DF2 its top was over 0.1 eV lower (about 14% of a typical barrier) in 24, and that much higher in 11. Only 10 of the lower ones were converged saddles that lead to the products, and those were at most 0.5 eV lower.", "As a test of the program alone, VASP made r²SCAN+rVV10 single points on the same structures for 1099 steps of smaller fragments without spin. Its barriers differed from our DFT code's by a mean 0.004 eV (0.6% of their mean size), and by at most 0.03."], "outcome": "The top is a saddle that was converged on DFT's forces, with a negative curvature along its mode. DFT relaxations from its two sides gave the structures before and after it. Those could stop at 0.05 eV/Å, so either may be a shelf and no true minimum. It's the highest point of a path of several stages, not all of which DFT followed.", "top_above_the_reactants_eV": {"rev-vdW-DF2": 0.31, "r²SCAN+rVV10": 0.24, "optB88-vdW": 0.33, "RPBE": 0.81, "range": "0.57 eV, 135% of their mean size (0.09 eV without RPBE)"}, "top_above_the_free_molecule_eV": {"rev-vdW-DF2": -3.08, "r²SCAN+rVV10": -3.71, "optB88-vdW": -3.03, "RPBE": -0.65, "range": "3.06 eV, 117% of their mean size (0.68 eV without RPBE)", "signs": "agree"}, "reaction_energy_eV": {"rev-vdW-DF2": -0.12, "r²SCAN+rVV10": -0.17, "optB88-vdW": -0.16, "RPBE": -0.07, "range": "0.10 eV, 77% of their mean size (0.05 eV without RPBE)", "signs": "agree"}, "rates": {"about": "By transition-state theory, at kT/h over the highest in free energy of the top and the two sides, with no tunnelling, diffusion or count of equivalent paths. Where two fragments meet, a constant is per site, and is to be multiplied by both coverages. The adsorbate's atoms vibrate harmonically on a rigid slab, with imaginary modes and those under 50 cm⁻¹ raised to that, which understates the entropy of what is loosely bound.", "°C": [200, 300, 400], "forward": {"rev-vdW-DF2_zero_point_change_to_the_top_eV": 0.03, "rev-vdW-DF2_prefactor_over_the_top_at_300_°C_per_s": "4.1e+10", "log10_rate_constant_per_s": {"rev-vdW-DF2": [7.0, 7.6, 8.0], "r²SCAN+rVV10": [7.7, 8.2, 8.5], "optB88-vdW": [6.8, 7.4, 7.9], "RPBE": [1.7, 3.2, 4.3], "range": [6.0, 5.0, 4.2], "range_without_RPBE": [0.9, 0.8, 0.6]}}, "backward": {"rev-vdW-DF2_zero_point_change_to_the_top_eV": -0.01, "rev-vdW-DF2_prefactor_over_the_top_at_300_°C_per_s": "1.5e+11", "log10_rate_constant_per_s": {"rev-vdW-DF2": [6.7, 7.5, 8.0], "r²SCAN+rVV10": [6.9, 7.6, 8.1], "optB88-vdW": [6.1, 7.0, 7.6], "RPBE": [2.0, 3.6, 4.7], "range": [4.9, 4.0, 3.4], "range_without_RPBE": [0.8, 0.6, 0.5]}}, "from_the_gas": {"about": "Of an ideal gas that is trapped at every collision, and then either leaves or takes this step, on 15 sites a nm².", "collisions_per_site_and_s_at_10_Pa": [4400.0, 4000.0, 3700.0], "log10_chance_per_collision": {"rev-vdW-DF2": [0.0, 0.0, 0.0], "r²SCAN+rVV10": [0.0, 0.0, 0.0], "optB88-vdW": [0.0, 0.0, 0.0], "RPBE": [-2.2, -3.3, -4.0], "range": [2.2, 3.3, 4.0], "range_without_RPBE": [0.0, 0.0, 0.0]}}}, "in_rev-vdW-DF2": {"apart": {"Ir(Me-amd)(CO)2*": "Ir to 3 Ir; C to 1 Ir (×2)", "Ir(CO)2*": "Ir to 3 Ir", "Me-amd*": "N to 1 Ir (×2)"}, "along_the_path": {"before": {"eV_against_the_top_on_the_structures_mesh": -0.06, "parting_Ir1–N12_Å": 2.16, "bonded": "Ir to 3 Ir; N to 1 Ir (×2); C to 1 Ir"}, "top": {"eV_against_the_top_on_the_structures_mesh": 0.0, "parting_Ir1–N12_Å": 2.21, "bonded": "Ir to 3 Ir; N to 1 Ir (×2); C to 1 Ir"}, "after": {"eV_against_the_top_on_the_structures_mesh": -0.48, "parting_Ir1–N12_Å": 3.62, "bonded": "Ir to 3 Ir; N to 1 Ir (×2); C to 1 Ir"}}, "at_the_top": {"bonds_to_the_slab_Å": {"Ir1–Ir(s)": [2.53, 2.7, 3.07], "N6–Ir(s)": [2.08], "N12–Ir(s)": [2.13], "C17–Ir(s)": [2.02]}, "own_bonds_Å": {"C2–N6": 1.47, "N6–C7": 1.31, "C7–C8": 1.5, "Ir1–N12": 2.21, "C7–N12": 1.41, "N12–C13": 1.49, "Ir1–C17": 2.0, "C17–O18": 1.19, "Ir1–C19": 1.85, "C19–O20": 1.16}, "bader_charge_e": -0.17, "bader_charges_e": {"Ir1": 0.42, "C2": 0.3, "N6": -1.06, "C7": 0.95, "C8": 0.02, "N12": -0.96, "C13": 0.29, "C17": 0.81, "O18": -1.08, "C19": 0.88, "O20": -1.1}, "work_function_eV": {"clean": 5.75, "with_it": 4.88}, "d_band_centre_of_the_bonded_atoms_when_clean_eV": -2.13, "largest_move_of_a_slab_atom_Å": 0.17, "wavenumbers_cm-1": "17i 38 50 63 71 87 93 119 131 155 190 198 219 252 268 284 320 357 381 390 396 426 458 459 470 508 514 528 615 798 936 996 1001 1072 1083 1090 1100 1125 1245 1353 1368 1389 1397 1411 1418 1426 1441 1459 1518 1770 1952 2911 2924 2960 2971 2996 3010 3013 3020 3100", "structure_Å": "Ir1 0.00 0.00 2.19; C2 -3.89 -1.89 2.94; H3 -3.40 -2.08 3.90; H4 -3.83 -2.82 2.34; H5 -4.96 -1.65 3.08; N6 -3.22 -0.82 2.19; C7 -2.78 0.22 2.86; C8 -3.18 0.47 4.29; H9 -3.92 -0.24 4.64; H10 -3.63 1.48 4.36; H11 -2.31 0.44 4.96; N12 -1.89 1.14 2.27; C13 -1.71 2.41 3.01; H14 -1.39 2.23 4.05; H15 -2.64 3.00 2.99; H16 -0.94 3.00 2.50; C17 1.33 1.49 2.12; O18 1.92 2.08 2.96; C19 0.26 -1.04 3.70; O20 0.46 -1.71 4.63; Ir(s) -0.46 -1.10 -0.04; Ir(s) -1.85 1.36 0.15; Ir(s) 0.97 1.44 0.13; Ir(s) -3.20 -1.00 0.12"}}, "notes": ["Whatever has over nine atoms other than H is in a wider cell than the rest. Each energy is taken against its own cell's clean slab."], "run_times": ["a search for a fragment's poses with the learned potential PET-MAD (170 atoms): 3,272 s on 16 vCPUs (AMD EPYC).", "a search for a step's saddles with the learned potential PET-MAD (170 atoms): 4,184 s on 16 vCPUs (Intel Xeon).", "rev-vdW-DF2 search for a saddle and its ends in our DFT code, with the learned potential PET-MAD choosing the steps (170 atoms): 8,417 s on 16 vCPUs (Intel Xeon).", "rev-vdW-DF2 relaxation of a slab in our DFT code (150 atoms): 177 s on 16 vCPUs (AMD EPYC).", "a run of our DFT code that needed more memory, 2 runs (150 to 170 atoms): 260 to 494 s each on 16 vCPUs (AMD EPYC, Intel Xeon).", "rev-vdW-DF2 single point on a slab in our DFT code, with a search for lower electronic states, 2 runs (150 to 170 atoms): 896 to 962 s each on 32 vCPUs (AMD EPYC).", "r²SCAN+rVV10 single point on a slab in our DFT code, with a search for lower electronic states, 2 runs (150 to 170 atoms): 475 to 1,021 s each on 16 vCPUs (AMD EPYC).", "optB88-vdW single point on a slab in our DFT code, with a search for lower electronic states, 2 runs (150 to 170 atoms): 189 to 435 s each on 16 vCPUs (AMD EPYC, Intel Xeon).", "RPBE single point on a slab in our DFT code, with a search for lower electronic states, 2 runs (150 to 170 atoms): 123 to 213 s each on 16 vCPUs (AMD EPYC).", "rev-vdW-DF2 single point on a slab in our DFT code, with a search for lower electronic states (150 atoms): 111 s on 16 vCPUs (AMD EPYC).", "searches for saddles and their ends with a learned potential, and not DFT (170 atoms): 12 s on one shared H100.", "rev-vdW-DF2 force constants of an adsorbate by finite differences in our DFT code, 4 runs (170 atoms): 1,922 to 2,437 s each on 16 vCPUs (AMD EPYC, Intel Xeon)."]}